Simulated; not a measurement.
{"formula": "La12SnSi6", "space_group": "Im-3", "property": "Bader charges", "method": {"name": "r²SCAN, with Bader's analysis of the density", "program": "our DFT code", "known_error": "In our tests on over 100 crystals, our DFT code's and VASP's mean charges of an element differed by 0.01 e in the median, and by about 0.3 e at most, in perchlorates, where our DFT code's match a calculation with all the electrons."}, "notes": ["A Bader charge is not an oxidation state: in a salt it's usually smaller, and in an alloy it also counts how the atoms share the space.", "Our own script averages the atoms' charges, and gives any maximum of the density on a bond between two like atoms of a non-metal or metalloid to those atoms.", "Electrons between the atoms, as in an electride, count as an atom's unless the density has a maximum there.", "The values leave out spin–orbit coupling."], "values": {"mean_charges_e": {"La": 0.99, "Sn": -2.12, "Si": -1.51}, "mean_basin_volumes_Å3": {"La": 29.4, "Sn": 49.8, "Si": 28.8}, "electrons_outside_the_atoms_per_formula_unit": 0.66}, "structure": {"cell": {"a": 10.53}, "sites": [["La", "24g", 0, 0.1895, 0.298], ["Sn", "2a", 0, 0, 0], ["Si", "12e", 0.1112, 0, 0.5]], "relaxed_in": "r²SCAN", "starting_structure": "a calculated one from the Alexandria database"}, "ground_state": {"method": "r²SCAN", "program": "our DFT code", "energy_above_hull_meV_per_atom": 53, "magnetic_order": "none"}, "notes_on_the_results": {"notes": ["The density has maxima away from the nuclei, whose 0.66 electrons per formula unit belong to no atom."]}, "run_times": {"this_property": ["Our DFT code, r²SCAN single point with Bader charges (19 atoms, 6×6×6 k-mesh): 19 s on 16 vCPUs (AMD EPYC)."]}}